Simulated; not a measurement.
{"formula": "KCuAlF6", "space_group": "Pnma", "property": "electronic permittivity and Born charges", "method": {"name": "HSE06 perturbation theory, with the ions held, on the structure from r²SCAN, in its magnetic order", "program": "dft", "known_error": "In our tests of HSE06 on 15 magnetic insulators, beside four in which it gave no value or didn't finish, the electronic permittivity was typically 6% from the measured one, and no crystal's mean error was much over 10%, except in two compounds of Eu, whose values were 20 and 51% too high."}, "notes": ["The indices and the reflectance, at normal incidence, hold well below the gap and above the vibrations, and the polarisability is by Clausius and Mossotti's relation. A single permittivity is a mean over directions, and the single index and the reflectance follow from the mean electronic permittivity. The principal indices are listed lowest first, and the birefringence is their spread.", "Tensors have x along a and y in the plane of a and b, and a Born tensor is that of the atom at its site's listed position, with a row for each direction of the field. An element's sites are numbered in the structure's order.", "The structure's stability wasn't tested in HSE06.", "The remaining notes are on the crystal's structure and ground state.", "r²SCAN can choose the wrong magnetic order, or give one to a crystal that really has none."], "caution": "Some of these results are doubtful; see the notes after them.", "values": {"electronic_permittivity": 2.05, "refractive_index": 1.43, "principal_refractive_indices": [1.424, 1.425, 1.448], "birefringence": 0.023, "reflectance_below_the_gap": 0.032, "electronic_polarisability_Å3_per_formula_unit": 7.04, "electronic_permittivity_tensor": [[2.1, 0, 0], [0, 2.03, 0], [0, 0, 2.03]], "born_charges_e": [{"site": "K", "mean": 1.21, "tensor": [[1.18, 0, 0.04], [0, 1.22, 0], [0.04, 0, 1.22]]}, {"site": "Cu", "mean": 2.16, "tensor": [[2.36, 0, 0.17], [0, 2.06, 0], [-0.04, 0, 2.06]]}, {"site": "Al", "mean": 2.91, "tensor": [[2.83, -0.06, -0.06], [0.03, 2.96, -0.34], [0.09, -0.17, 2.92]]}, {"site": "F1", "mean": -1.06, "tensor": [[-0.79, 0, 0.02], [0, -1.58, 0], [-0.01, 0, -0.83]]}, {"site": "F2", "mean": -1.0, "tensor": [[-1.62, 0, -0.07], [0, -0.58, 0], [-0.03, 0, -0.81]]}, {"site": "F3", "mean": -1.06, "tensor": [[-0.86, 0.06, 0.2], [0.07, -1.1, -0.2], [0.19, -0.17, -1.22]]}, {"site": "F4", "mean": -1.05, "tensor": [[-1.12, -0.14, -0.21], [-0.13, -0.95, -0.21], [-0.24, -0.22, -1.07]]}]}, "structure": {"cell": {"a": 6.632, "b": 7.039, "c": 9.739}, "sites": [["K", "4c", 0.0141, 0.25, 0.3814], ["Cu", "4c", 0.1839, 0.25, 0.7382], ["Al", "4a", 0, 0, 0], ["F", "4c", 0.0679, 0.25, 0.0135], ["F", "4c", 0.4252, 0.25, 0.8379], ["F", "8d", 0.1139, 0.5092, 0.8322], ["F", "8d", 0.2387, 0.5574, 0.0751]], "relaxed_in": "r²SCAN", "starting_structure": "a calculated one from the Materials Project"}, "ground_state": {"method": "r²SCAN", "program": "dft", "energy_above_hull_meV_per_atom": 0, "magnetic_order": "antiferromagnetic"}, "notes_on_the_results": {"notes": ["Where the gap without exact exchange is narrow or closed, as it is here, HSE06's electronic permittivity can be far off.", "The remaining notes are on the crystal's structure and ground state.", "Without a U, the gap in r²SCAN of a compound with moments on an open d shell can be several times too narrow."]}, "run_times": {"this_property": ["HSE06 single point (36 atoms, 24 k-points, spin-polarised): 4.2 min on 16 vCPUs (Intel Xeon).", "HSE06 DFPT permittivity and Born charges with their ground state (36 atoms, 24 k-points, further k-points of its own for the field's response, spin-polarised): 31 min on 32 vCPUs (Intel Xeon).", "Together these used 18 vCPU-hours."]}}